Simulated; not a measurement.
{"formula": "CaCo3(CO3)4", "space_group": "P1", "property": "band gap and magnetic moments under pressure", "method": {"name": "r²SCAN+U (U = 2.3 eV on Co), from cells of slightly less and more volume with the shape and atoms relaxed, at 0 K", "program": "dft", "known_error": "In our tests of r²SCAN on nine mostly stiff crystals without moments, the gap's dE/d ln V was on average 1.0 eV from the measured one and its dE/dP 7 meV per GPa, though a soft crystal's error per GPa can be many times that, and those tests say nothing of a magnet's slopes."}, "notes": ["The remaining notes are on the crystal's structure and ground state.", "In our tests on oxides, the gap in r²SCAN with a U missed measured ones by 0.5 eV on average, and was about as often too wide as too narrow.", "r²SCAN+U can choose the wrong magnetic order, or give one to a crystal that really has none.", "With a U, an order of the d orbitals can distort a crystal far more than it really does."], "caution": "Some of these results are doubtful; see the notes after them.", "values": {"gap_slope_with_pressure_meV_per_GPa": null, "gap_slope_with_log_volume_eV": null, "least_direct_gap_slope_with_log_volume_eV": null, "log_moment_slope_with_log_volume": 0.04, "hydrostatic_bulk_modulus_GPa": 113}, "structure": {"cell": {"a": 6.097, "b": 6.099, "c": 6.099, "alpha": 102.13, "beta": 102.98, "gamma": 103.73}, "sites": [["Ca", "1a", 0, 0, 0], ["Co", "1a", 0.4586, 0.0072, 0.5389], ["Co", "1a", 0.5341, 0.4643, 0.9921], ["Co", "1a", 0.993, 0.5451, 0.4528], ["C", "1a", 0.0398, 0.5043, 0.9533], ["C", "1a", 0.4959, 0.5068, 0.4949], ["C", "1a", 0.4958, 0.9615, 0.0381], ["C", "1a", 0.9527, 0.0473, 0.4951], ["O", "1a", 0.0276, 0.6263, 0.8061], ["O", "1a", 0.0863, 0.912, 0.4891], ["O", "1a", 0.1827, 0.3816, 0.9748], ["O", "1a", 0.3616, 0.64, 0.4964], ["O", "1a", 0.3785, 0.9779, 0.1873], ["O", "1a", 0.4901, 0.0962, 0.9011], ["O", "1a", 0.4976, 0.3708, 0.6302], ["O", "1a", 0.6169, 0.8173, 0.0183], ["O", "1a", 0.6291, 0.5092, 0.3589], ["O", "1a", 0.8118, 0.0292, 0.622], ["O", "1a", 0.9027, 0.5081, 0.0864], ["O", "1a", 0.9663, 0.1936, 0.3721]], "relaxed_in": "r²SCAN+U (U = 2.3 eV on Co)", "starting_structure": "a calculated one from the Alexandria database"}, "ground_state": {"method": "r²SCAN+U", "program": "dft", "energy_above_hull_meV_per_atom": 23, "band_gap_eV": 3.63, "magnetic_order": "antiferromagnetic", "kind_of_order_is_decided_in_this_method": false}, "notes_on_the_results": {"notes": ["With 2% less and more volume (steps of 0.02 in ln V), and the shape and atoms relaxed, in the same magnetic order, the pressure changes by +2.37 and −2.17 GPa, which is a bulk modulus of 113 GPa. Each 1% of volume changes a by 0.28%, b by 0.27% and c by 0.27%, and the angles too.", "The r²SCAN+U gap changes by −7 meV when squeezed and by −5 meV when stretched. Those make no single slope. The squeezed side alone gives a dE/d ln V of 0.33 eV and the stretched side −0.23, and neither counts as a result.", "The least direct gap changes by −3 meV when squeezed and by −7 meV when stretched. Those make no single slope. The squeezed side alone gives a dE/d ln V of 0.13 eV and the stretched side −0.35, and neither counts as a result.", "The integral of the spin density's size, which is 0.44 μB per atom, changes by −0.08% when squeezed and by +0.07% when stretched, so d ln m/d ln V is 0.04.", "The remaining notes are on the crystal's structure and ground state.", "The crystal's relaxation began in space group R32 with 20 atoms in the primitive cell, and didn't keep that symmetry.", "The magnetic order is undecided, since the lowest states are too close to rank with confidence.", "The gap depends on the order: in r²SCAN+U and on the same k-points, another state, with a net moment of 3.0 μB per formula unit, has a gap that is 0.16 eV narrower."]}, "run_times": {"this_property": ["r²SCAN+U relaxation in a fixed cell, 9 runs (40 atoms, 108 k-points, spin-polarised): from 3.9 min (3 steps) to 12 min (6 steps) on 16 vCPUs (AMD EPYC), summing to 74 min.", "r²SCAN+U single point with band energies, 3 runs (40 atoms, 108 k-points, spin-polarised): from 1.9 min (bands at 49 k-points) to 2.6 min (bands at 63 k-points) on 16 vCPUs (AMD EPYC), summing to 6.5 min.", "Together these used 22 vCPU-hours."]}}